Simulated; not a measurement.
{"property": "core-level binding energies and their shifts (XPS)", "surface": "bare Au(111)", "species": "What this step leaves on the surface.", "step": "Dissociative adsorption, on bare Au(111): SiH₄ dissociates at its bond to H", "equation": "SiH₄ → SiH₃* + H*", "notation": "A star marks what is bound to the surface.", "molecules": ["SiH₄, silane"], "structure_from": "r²SCAN+rVV10 in our DFT code relaxed it, after a search with a learned potential. In that functional the step's energy is -0.45 eV, where a negative one is downhill. That doesn't show that the step occurs, and the product may have lower forms.", "series": ["Core levels after a step on several surfaces: SiH₄ dissociates at its bond to H, changing the surface"], "slab": "The slab was cut from the bulk crystal, with 4 atomic layers. The lowest 2 are held at the bulk's places. Here its cell has 64 Au, Si and 4 H in all, on 1.16 nm², which makes 0.86 of the added species per nm². The slab lacks the real face's herringbone reconstruction.", "definition": "A binding energy is the energy that takes one electron out of that atom's core shell, with the other electrons relaxed and the nuclei held, as in the main line of an X-ray photoelectron spectrum (XPS). It counts from the Fermi level. For a shift from a gas, the clean face's work function is added. A shift is this line less the other, so that a positive one is a higher binding energy. Its initial-state part is the change in the depth of the shell's Kohn–Sham level without a hole, and its final-state part is the rest, which is negative where the hole is better screened. Satellites, multiplets and vibrations are left out.", "method": "Plane-wave PAW DFT in VASP 6.6.1, in r²SCAN, RPBE and PBEsol, all on that one structure, with a cutoff of 450 eV, real-space projectors, Gaussian smearing of 0.15 eV, a shifted 4×4 mesh, and the Coulomb kernel cut off across the vacuum. The PAW files are Au, Si_GW and H. Each energy is the difference of two self-consistent total energies, with and without the hole (ΔSCF). The hole is spherical and has no spin, and the rest of the core is frozen. The runs have no spin. The electron goes to the Fermi level. Our own classical correction, for a charge and its mirror image with the calculated dipole, takes out the repulsion of the hole's periodic images. Charges are Bader's, from critic2, and count the hole's own. They're only a rough guide to a shift, since a hole makes its atom's basin swell, and the border between two atoms of one element moves easily. So a species' gain of Bader electrons overstates what the hole draws from the slab, most of all where its atom is bonded to the surface. A bond here is a distance within about 0.4 Å of the sum of two covalent radii. For H that is 0.3 Å, so a line's fragment may be named without an H that bridges to the surface.", "scale": "The calculation gives only differences, so each functional is made to match one measured line of each element, which no shift depends on: Si 2p3/2 at 107.1 eV in SiH4 gas (our estimate from the 107.3 eV that Ozaki et al., 2016 give for Si 2p, which we take for the doublet's centre); Au 4f7/2 at 84 eV from the Fermi level in gold (as given by the X-Ray Data Booklet).", "known_errors": "Our lab check was on faces of metals, clean and with atoms or small molecules. r²SCAN missed 19 measured shifts of the substrate's own top atoms by 0.07 eV on average, or 20% of their mean size (RPBE by 0.06 eV and PBEsol by 0.06 eV), and by 0.1 at most, and had the right sign in 15 of the 15 of 0.2 eV or more. It missed 34 binding energies by 0.20 eV on average, or 0.05% (RPBE by 0.26 eV and PBEsol by 0.27 eV), and by 0.7 at most. In a change of those from one species or surface to another it missed by 0.29 eV, or 23% of the changes' mean size. That met our own marks. It had no case like this one, with such a species on this sort of substrate, so these values' errors may be larger. On the molecules by which we chose the PAW files, r²SCAN's shifts differed on average from those of all-electron PySCF, whose whole core relaxes, by 0.18 eV for Si (7%; 6 molecules; 0.11 eV in the final-state part alone) and 0.02 eV for Au (3%; 3 molecules; 0.05 eV in the final-state part alone). In tests on Al, Cu or Ru, a line moved by 0.02 eV on average and 0.07 at most with the holes twice as far apart, at the same coverage (6 holes, in PBEsol); by 0.01 eV on average and 0.02 at most with a finer k-mesh (6 holes, in PBEsol); by 0.04 eV on average and 0.14 at most with a cutoff of 600 eV and exact projectors (6 holes, in r²SCAN). At the top of a tall species the holes' distance moved one by 0.11 eV. No thicker slab of a metal was tested. No shift of a surface species from a free molecule was checked against measurements, and such a one also has the error of the face's vacuum level. The lines are for this coverage, and include the field of the species in the other cells. In three PBEsol tests outside metals, a quarter of the coverage moved a line by 0.14 to 0.37 eV, or 14 to 27% of the species' change to the vacuum level. A line also depends on its structure: bonds 0.02 Å shorter moved one molecule's Hf 4f by 0.22 eV.", "substrate": {"about": "Its own lines are of a hole in a supercell of 64 atoms of the bulk crystal, at the slab's calculated lattice. The scales' crystals have lattices of their own, so even a pure metal's line can differ a little from the one that sets its scale.", "binding_energy_eV": {"Au 4f7/2": {"r²SCAN": 83.94, "RPBE": 83.94, "PBEsol": 83.94}}, "clean_face's_work_function_eV": {"r²SCAN": 5.2, "RPBE": 4.98, "PBEsol": 5.29}, "work_function_with_the_species_in_r²SCAN_eV": 5.14}, "lines": [{"line": "Si 2p3/2", "atom": "Si1", "which_is": "Si in SiH3, bonded to 3 H, and to Au of the surface", "atoms_like_it_with_itself": 1, "bond_lengths_ang": {"H": [1.48, 1.48, 1.48], "surface Au": [2.37]}, "height_over_the_clean_face's_outermost_heavy_atom_ang": 2.5, "binding_energy_eV": {"r²SCAN": 99.24, "RPBE": 99.31, "PBEsol": 99.26}, "shifts": [{"from": "free SiH4's Si bonded to 4 H", "eV": {"r²SCAN": -2.66, "RPBE": -2.82, "PBEsol": -2.54}, "initial-state_part_in_r²SCAN_eV": 0.69, "final-state_part_in_r²SCAN_eV": -3.35}], "in_r²SCAN": {"bader_charge_without_and_with_the_hole_e": [2.38, 1.26], "species'_gain_of_bader_electrons_with_the_hole": 1.06, "correction_for_the_hole's_images_already_included_eV": -0.03}}, {"line": "Au 4f7/2", "atom": "Au2", "which_is": "surface Au bonded to 9 Au, and to Si of the species", "atoms_like_it_with_itself": 1, "bond_lengths_ang": {"Au": "2.88 to 2.98", "species Si": [2.37]}, "height_over_the_clean_face's_outermost_heavy_atom_ang": 0.1, "binding_energy_eV": {"r²SCAN": 84.23, "RPBE": 84.23, "PBEsol": 84.22}, "shifts": [{"from": "the substrate's own line", "eV": {"r²SCAN": 0.29, "RPBE": 0.29, "PBEsol": 0.28}, "initial-state_part_in_r²SCAN_eV": 0.47, "final-state_part_in_r²SCAN_eV": -0.18}], "in_r²SCAN": {"bader_charge_without_and_with_the_hole_e": [-0.47, -0.09], "correction_for_the_hole's_images_already_included_eV": 0.0}}, {"line": "Au 4f7/2", "atom": "Au3", "which_is": "surface Au bonded to H and 9 Au", "atoms_like_it_with_itself": 3, "bond_lengths_ang": {"H": [1.89], "Au": "2.84 to 3.01"}, "height_over_the_clean_face's_outermost_heavy_atom_ang": 0.1, "binding_energy_eV": {"r²SCAN": 83.74, "RPBE": 83.76, "PBEsol": 83.76}, "shifts": [{"from": "the substrate's own line", "eV": {"r²SCAN": -0.2, "RPBE": -0.18, "PBEsol": -0.18}, "initial-state_part_in_r²SCAN_eV": -0.18, "final-state_part_in_r²SCAN_eV": -0.02}], "in_r²SCAN": {"bader_charge_without_and_with_the_hole_e": [0.01, 0.32], "correction_for_the_hole's_images_already_included_eV": 0.0}}], "agreement_of_the_functionals": {"shifts_whose_sign_they_agree_on": 3, "shifts_whose_sign_they_disagree_on": 0, "their_mean_span": "0.10 eV, or 10% of the shifts' mean size"}, "clean_face's_top_atoms'_binding_energies_in_r²SCAN_eV": ["Au bonded to 9 Au, 0.0 Å deep: 83.49", "Au bonded to 12 Au, 2.4 Å deep: 83.83"], "structure": {"about": "In Å, with z along the outward normal. The atoms with lines are numbered, and the rest of the species and the slab's nearest atoms follow.", "cell_ang": [[11.597, 0.0, 0.0], [-5.799, 10.044, 0.0], [0.0, 0.0, 21.0]], "atoms": ["Si1 0.00 0.00 0.00", "Au2 0.01 -0.06 -2.37", "Au3 4.43 -2.55 -2.42", "H -0.77 1.17 0.50", "H -0.62 -1.24 0.54", "H 1.39 0.09 0.51", "H 2.91 -3.41 -1.69", "Au 7.27 -2.58 -2.49", "Au 5.83 -0.06 -2.48", "Au 1.42 -2.57 -2.43", "Au 5.83 -5.09 -2.50", "Au -1.44 2.45 -2.49", "Au 2.95 -0.05 -2.51", "Au 5.80 -1.75 -4.86", "Au 1.48 2.46 -2.49", "Au -2.91 -0.07 -2.48", "Au -1.46 -2.60 -2.49", "Au 1.45 0.76 -4.86", "Au 0.04 -1.73 -4.84", "Au -1.42 0.75 -4.86", "Au 4.37 -4.25 -4.87", "Au 2.91 -1.75 -4.87", "Au 2.92 -5.15 -2.41"]}, "run_times": ["the ground state of a slab in VASP, in PBEsol and then RPBE and then r²SCAN (69 atoms): 1,478 s on 16 vCPUs (Intel Xeon).", "a core hole of a slab in VASP, in PBEsol and then RPBE and then r²SCAN, 3 runs (69 atoms): 1,363 to 2,138 s each on 16 vCPUs (AMD EPYC, Intel Xeon)."]}